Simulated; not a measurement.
{"material": "amorphous Co₃₉B₂₃Fe₂₁Zr₁₇", "nominal_atomic_percent": {"B": 23.0, "Co": 39.0, "Fe": 21.0, "Zr": 17.0}, "how_its_cells_were_made": "The learned potential PET-OMat-S 1.0 cooled 4 melts of about 100 atoms (starting temperature 3100 to 3300 K) at 87 to 92 K/ps, with its pressure corrected to DFT's, to 45% of their starting temperature, and then to 300 K in a few ps. VASP, in r²SCAN at one k-point, with collinear spin from a ferromagnetic start, then relaxed each glass's atoms and volume at 0 K. So fast a quench leaves more disorder than a real glass has, and the composition may really crystallise or unmix.", "cell": "Number 2 of 4. One cell's values scatter about the glass's.", "atoms_in_the_cell": {"B": 23, "Co": 39, "Fe": 21, "Zr": 17}, "structure": {"method": "A learned potential's quench, relaxed in r²SCAN by VASP.", "cubic_cell_side_angstrom": 10.518, "positions_angstrom": {"B": [[7.65, 3.21, 4.06], [2.67, 10.01, 1.31], [9.5, 4.46, 8.68], [9.46, 10.26, 5.05], [5.89, 10.06, 1.58], [9.08, 5.14, 10.21], [5.02, 2.96, 7.05], [6.13, 7.84, 7.5], [6.23, 4.32, 7.51], [2.69, 1.1, 6.03], [7.48, 2.0, 5.68], [1.69, 8.75, 8.55], [7.0, 6.91, 3.15], [7.74, 0.21, 5.42], [8.8, 2.82, 8.53], [0.71, 6.92, 5.6], [7.39, 7.55, 4.77], [9.84, 10.47, 0.43], [6.38, 8.08, 9.3], [9.14, 9.17, 8.13], [1.93, 4.6, 7.88], [1.02, 6.69, 0.25], [3.59, 5.93, 3.18]], "Co": [[2.69, 9.65, 7.04], [4.11, 2.29, 5.32], [4.27, 7.65, 6.3], [6.51, 6.08, 6.46], [8.53, 8.86, 10.03], [4.22, 0.62, 0.65], [4.15, 9.94, 2.66], [9.13, 6.72, 5.63], [0.27, 5.58, 7.05], [6.1, 9.11, 5.7], [0.0, 5.39, 4.37], [2.06, 8.36, 5.21], [1.0, 0.14, 5.3], [4.16, 4.81, 6.39], [0.11, 4.98, 1.38], [2.57, 5.93, 5.11], [1.2, 2.98, 1.85], [6.25, 9.95, 10.14], [5.91, 0.96, 6.21], [5.41, 6.26, 2.16], [3.68, 7.86, 3.69], [2.96, 2.94, 7.36], [0.38, 3.18, 8.0], [1.32, 0.78, 0.66], [4.94, 3.48, 9.0], [7.09, 6.47, 10.47], [0.71, 5.21, 9.46], [8.05, 2.2, 2.35], [7.47, 4.24, 9.25], [2.23, 4.35, 3.29], [9.02, 6.89, 3.1], [4.06, 2.87, 1.07], [8.36, 0.67, 9.43], [9.91, 3.49, 3.34], [8.43, 8.86, 6.18], [9.65, 8.86, 1.91], [6.23, 3.58, 5.57], [0.13, 7.61, 9.03], [2.56, 7.31, 9.69]], "Fe": [[5.27, 6.4, 4.56], [9.51, 6.94, 0.59], [10.29, 8.52, 4.36], [7.99, 0.1, 1.36], [4.44, 8.72, 8.46], [8.07, 9.44, 3.73], [2.23, 6.94, 7.39], [1.55, 0.97, 7.8], [5.86, 8.63, 3.4], [7.52, 5.36, 4.4], [0.28, 8.77, 6.89], [0.17, 10.13, 9.16], [3.95, 10.07, 5.08], [2.76, 10.01, 9.72], [1.86, 9.46, 3.11], [7.02, 9.78, 7.91], [7.26, 8.19, 1.44], [1.01, 8.82, 0.54], [9.06, 1.72, 4.6], [6.94, 2.27, 7.88], [5.56, 4.7, 0.41]], "Zr": [[1.29, 6.98, 2.74], [6.16, 1.0, 3.58], [4.45, 0.83, 8.25], [9.46, 0.98, 7.14], [9.74, 2.58, 0.19], [2.29, 2.75, 9.77], [4.84, 6.07, 8.69], [4.46, 8.17, 0.71], [8.76, 4.03, 6.33], [1.22, 3.11, 5.49], [2.96, 5.24, 0.88], [7.92, 4.71, 1.82], [2.87, 1.5, 3.17], [8.34, 6.73, 8.21], [6.47, 2.08, 0.26], [10.35, 0.69, 2.79], [5.04, 3.9, 3.23]]}}, "density": {"method": "The volume that VASP's r²SCAN gave after the learned potential's quench.", "known_error": "Against 31 measured amorphous metals it was 3% high on average, and its root-mean-square error in a change was 9%.", "g_per_cm3": 7.52}}